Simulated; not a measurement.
{"formula": "V4O7F5", "space_group": "P1", "property": "effective masses", "method": {"name": "r²SCAN+U without spin–orbit coupling or phonons, as the bare bands' conductivity masses, averaged over each edge's carriers at 300 K", "program": "The DFT code and BoltzTraP2 26.3.1"}, "notes": ["A carrier's mass is the harmonic mean over directions.", "The distance to the next band is the least at one k-point, among the states within 0.1 eV of the edge.", "The moments are held in their order, which a real crystal may have lost at 300 K. Another order, even of nearly the same energy, can halve or double a heavy mass.", "Values are capped at 50 mₑ. A heavier mass is only rough, and the interpolation's noise can make it far too light.", "These masses can depend strongly on the U, and with the same U two codes differed by a quarter in one of our tests. Real carriers in such a crystal may hop as small polarons, which are left out.", "The remaining notes are on the crystal's structure and ground state.", "r²SCAN+U can choose the wrong magnetic order, or give one to a crystal that really has none.", "A U can give moments to a compound with one d electron that really has none, as it does the metal SrVO₃, and VO₂, whose ions really pair."], "caution": "Some of these results are doubtful; see the notes after them.", "structure": {"cell": {"a": 5.188, "b": 5.216, "c": 8.87, "alpha": 74.43, "beta": 75.56, "gamma": 62.01}, "sites": [["V", "1a", 0, 0, 0], ["V", "1a", 0.2402, 0.2514, 0.2273], ["V", "1a", 0.4923, 0.4838, 0.4924], ["V", "1a", 0.7489, 0.7568, 0.7518], ["O", "1a", 0.2202, 0.5792, 0.632], ["O", "1a", 0.2199, 0.1392, 0.0706], ["O", "1a", 0.4012, 0.8813, 0.8142], ["O", "1a", 0.393, 0.3401, 0.386], ["O", "1a", 0.7172, 0.0875, 0.1337], ["O", "1a", 0.8837, 0.8205, 0.8831], ["O", "1a", 0.907, 0.3781, 0.3142], ["F", "1a", 0.2471, 0.6108, 0.1082], ["F", "1a", 0.3763, 0.8606, 0.3539], ["F", "1a", 0.7262, 0.6367, 0.5632], ["F", "1a", 0.7438, 0.1097, 0.6031], ["F", "1a", 0.8561, 0.3527, 0.8388]], "relaxed_in": "r²SCAN+U (U = 1 eV on V)", "starting_structure": "a calculated one from the Materials Project"}, "values": {"electron_mass_mₑ": 3.8, "electron_masses_by_direction_mₑ": {"along [111]": 1.7, "at 19° from the normal to the ac plane": 7.8, "at 25° from [10−1]": 16}, "electron_density_of_states_mass_mₑ": 5.8, "effective_density_of_conduction_states_at_300_K_per_cm3": 3.5e+20, "distance_to_the_next_conduction_band_of_its_spin_eV": 0.12, "hole_mass_mₑ": 38, "hole_masses_by_direction_mₑ": {"at 10° from b": 17, "at 9° from [1−11]": "over 50", "at 30° from the normal to the bc plane": "over 50"}, "hole_density_of_states_mass_mₑ": 20, "effective_density_of_valence_states_at_300_K_per_cm3": 2.2e+21, "distance_to_the_next_valence_band_of_its_spin_eV": 0.91}, "ground_state": {"method": "r²SCAN+U", "program": "dft", "energy_above_hull_meV_per_atom": 37, "magnetic_order": "antiferromagnetic"}, "notes_on_the_results": {"notes": ["Holes: 16.7 mₑ at 10° from b, 56 at 9° from [1−11] and 510 at 30° from the normal to the bc plane, with a harmonic mean of 37.7. Their density-of-states mass, with all bands and valleys, is 19.6 mₑ. At the edge's own wavevector, the next band of its spin lies 0.95 eV lower. Among the states within 0.1 eV of the edge, that vertical distance falls to about 0.91 eV.", "The gap of these bands, 1.33 eV, is well under HSE06's, 2.56, but HSE06 can overstate the gaps of such compounds, so either may be the nearer.", "The magnetic cell is twice as large as the crystal's primitive cell. That folds the bands, so the next band can be the same one, brought from another wavevector.", "The remaining notes are on the crystal's structure and ground state.", "Another structure of this formula, one from the Materials Project in space group P1 too but with its atoms arranged differently, lies 26 meV per atom below the crystal."], "on_the_method": {"known_error": "We have no test on magnets or on bands as narrow as its electrons' and holes', whose masses depend strongly on the functional and the U, and whose real carriers often hop as small polarons."}}, "run_times": {"this_property": ["r²SCAN+U single point with band energies, 6 runs (32 atoms, 96 k-points, spin-polarised): from 38 s (bands at 1 k-point) to 6.9 min (bands at 320 k-points) on 16 vCPUs, summing to 23 min.", "BoltzTraP2, band interpolation and Boltzmann transport (32 atoms, 10 bands, 604 irreducible k-points): 6 s on 4 vCPUs (AMD EPYC).", "Together these used 6.1 vCPU-hours."]}}